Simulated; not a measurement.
{"formula": "KAgHg2Cl8", "space_group": "P-1", "property": "electric field gradients and quadrupole couplings", "method": {"name": "r²SCAN+rVV10", "program": "dft", "known_error": "These runs use's own PAW data, which differ from the ground state's."}, "notes": ["The gradients are for atoms at rest. Vzz is the tensor's principal value of largest size. A coupling is the size of eQVzz/h, for the isotope's tabulated quadrupole moment Q (Stone, IAEA, INDC(NDS)-0833, 2021). A site's number counts its element's sites in the structure's order.", "Spin–orbit coupling is left out, which can move the gradients at and beside Hg. In our tests it moved some heavy elements' by next to nothing, and Bi's in Bi₂Se₃ by over half.", "We haven't compared a gradient at Hg with measurement, so the known error doesn't cover it."], "caution": "The crystal's structure or ground state is in some doubt; see the notes after the results.", "values": {"sites": {"K": {"Vzz_1e21_V_per_m2": -2.64, "asymmetry": 0.16, "isotope": "39K", "quadrupole_coupling_size_MHz": 3.86, "highest_NQR_line_MHz": 1.94}, "Ag": {"Vzz_1e21_V_per_m2": -11.9, "asymmetry": 0.11}, "Hg": {"Vzz_1e21_V_per_m2": -53.7, "asymmetry": 0.04, "Vzz_axis": "towards a neighbouring Cl", "isotope": "201Hg", "quadrupole_coupling_size_MHz": 502, "highest_NQR_line_MHz": 251}, "Cl1": {"Vzz_1e21_V_per_m2": 28.5, "asymmetry": 0.07, "isotope": "35Cl", "quadrupole_coupling_size_MHz": 56.4, "highest_NQR_line_MHz": 28.2}, "Cl2": {"Vzz_1e21_V_per_m2": 25.6, "asymmetry": 0.12, "isotope": "35Cl", "quadrupole_coupling_size_MHz": 50.6, "highest_NQR_line_MHz": 25.3}, "Cl3": {"Vzz_1e21_V_per_m2": 23.4, "asymmetry": 0.31, "isotope": "35Cl", "quadrupole_coupling_size_MHz": 46.2, "highest_NQR_line_MHz": 23.4}, "Cl4": {"Vzz_1e21_V_per_m2": 22.4, "asymmetry": 0.13, "isotope": "35Cl", "quadrupole_coupling_size_MHz": 44.2, "highest_NQR_line_MHz": 22.2}}}, "structure": {"cell": {"a": 6.239, "b": 7.006, "c": 8.26, "alpha": 81.35, "beta": 72.43, "gamma": 86.24}, "sites": [["K", "1a", 0, 0, 0], ["Ag", "1b", 0, 0, 0.5], ["Hg", "2i", 0.4787, 0.503, 0.2688], ["Cl", "2i", 0.1991, 0.8291, 0.6733], ["Cl", "2i", 0.2788, 0.9089, 0.2614], ["Cl", "2i", 0.2375, 0.3588, 0.5243], ["Cl", "2i", 0.2674, 0.3757, 0.9911]], "relaxed_in": "r²SCAN+rVV10", "starting_structure": "a calculated one from the Alexandria database"}, "ground_state": {"method": "r²SCAN+rVV10", "program": "dft", "energy_above_hull_meV_per_atom": 54, "magnetic_order": "none"}, "notes_on_the_results": {"notes": ["The remaining notes are on the crystal's structure and ground state.", "At its size, the gap in r²SCAN+rVV10 is typically 20 to 40% too narrow, by our tests, and can be under half the real one."]}, "run_times": {"this_property": ["r²SCAN+rVV10 single point with electric field gradients (12 atoms, 120 k-points): 41 s on 4 vCPUs (Intel Xeon)."]}}